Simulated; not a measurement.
{"film": "amorphous In–Ga oxide (In:Ga = 3:1)", "defect": "an oxygen vacancy", "method": "Plane-wave PAW DFT in VASP 6.6.1, with the potentials In_d, Ga_d_GW, Zn, O and H, at 450 eV, in a periodic amorphous cell of about 72 metal atoms, made self-consistent at the one k-point (¼, ¼, ¼). Each run begins with a rough one in PBEsol, which in a charged cell gives a BRMIX warning, as it starts from neutral atoms. Every run is a single point at a structure that r²SCAN relaxed in our DFT code, in a cell that a learned potential had quenched. A defect's structure is a minimum from a search about one site. It needn't be the lowest there, nor its charge the stable one. The cell has one defect for about 100 O, and a uniform background cancels any charge. Its O are matched to the perfect film's by the least movement, which also names any vacant site, and a distance from the defect is from the nearest of that site and its H. The O K edge is the absorption of X-rays by one O's 1s electron, in the dipole approximation, as the mean of three polarisations. The cell is made self-consistent, without spin, with a whole 1s electron or half of one taken from that O and from the cell, in the meta-GGA r²SCAN or LAK. With that density held, the empty levels are found at four special k-points. A line's energy is its level, plus the cost in total energy of the whole hole in the same functional, plus one constant for each method, which puts crystalline ZnO's highest peak at 537.6 eV, the median of seven published spectra, which span 1.1 eV. Lines are Gaussians, 1 eV wide at half height, and there are no vibrations or excitations of a second electron. Everything is for 528 to 548 eV. The edge is where the cross-section first reaches 0.25 Mb, the mean energy is weighted by it, and a peak is a maximum that stands out by 3% of the highest. An initial-state shift is the depth of r²SCAN's 1s level with no hole, less the mean in the perfect cell. For that, the levels of the half of the atoms that lie furthest from the defect are aligned with the perfect cell's. The O is the hydroxyl's, or at a vacancy the one within 4 Å whose level the vacancy changes most, up or down. It's compared with the O at the same site of the perfect film. A film's spectrum would be the mean over all its O. The initial-state shifts aren't corrected for the charged defect's periodic images or background. In, Ga and Zn count as bonded to O within 2.65, 2.35 and 2.5 Å, and to H within 2.45, 2.2 and 2.25, and H to O within 1.3.", "film's_making": "The film is modelled by 8 cubic, periodic and stoichiometric cells of 180 atoms, with no surface and no hydrogen of their own. A learned potential cooled each from a melt, at 10 K/ps from 1,900 to 700 K, at no pressure. r²SCAN relaxed the cells to zero pressure, though a cube keeps a shear stress of about 1 GPa, and aged them: it put a vacancy (neutral, and +2) or a proton at each O, or a hydride beside each metal atom, relaxed, undid that and relaxed again, and kept any form that was over 0.04 eV lower with no O–O or metal–metal bond. A wider search can still find lower ones. A sputtered or ALD film isn't made so, and its structure may differ.", "known_errors": "At three sites in r²SCAN with a whole hole, a 3×3×3 mesh in place of the four k-points changed the cross-section by 1% on average, and moved the edge and peaks by at most 0.1 eV, though a faint peak can come or go. No larger cell was tried, and no second code has repeated a spectrum.", "lab_check": "Six measured peaks of crystalline β-Ga₂O₃, In₂O₃ and Mg(OH)₂ were compared with our nearest ones. On the scale that we had fixed beforehand, from the highest peaks of ZnO and MgO, r²SCAN's with a whole hole were 1.0 eV off on average, or 30% of the peaks' spacing, which misses our bar of 15%. That matched different peaks of MgO, so after seeing the spectra we set the scale here on ZnO alone. On it the miss is 0.5 eV (15%) with a whole hole in either functional, which is no fresh test. Half a hole does as well on the oxides, but gives no separate first peak in the hydroxide. The heights weren't checked, and we found no measured spectrum of a film like these or of a defect.", "series": "O K edges: oxygen vacancies in amorphous In–Ga oxide (In:Ga = 3:1)", "cell": {"name": "cell 6, site 169", "atoms_with_no_defect": "In54 Ga18 O108", "side_Å": 13.28, "film's_density_g/cm³": 6.51}, "charge": "+2", "metals_about_the_vacant_site_in_the_perfect_film": "In3", "atoms_within_4_Å_of_the_defect_or_described_below,_by_their_numbers_in_this_cell,_xyz_in_Å": "the vacant site: 0.00 0.00 0.00; In 15: 2.42 -0.35 0.11; In 7: -1.52 -1.89 -1.03; O 177: 1.88 -0.23 -1.90; O 131: 1.48 -2.11 0.92; In 12: 0.25 0.88 -2.68; In 1: -0.19 1.32 2.50; O 155: -2.12 1.23 1.61; Ga 54: -0.02 -2.13 2.04; O 141: -1.55 -2.33 1.03; O 78: 0.37 -2.75 -1.47; O 167: -1.23 -0.74 -2.80; O 134: 0.05 -0.64 3.11; O 175: 2.70 1.73 0.15; O 126: 0.46 2.90 1.35; O 111: -1.53 1.96 -2.29; O 161: -3.34 -0.53 -0.60; O 146: 1.06 2.74 -1.95; Ga 65: 1.63 3.21 -0.19; O 137: 3.09 -0.12 2.18; Ga 56: 1.47 -3.59 -0.27", "O": "atom 177", "is": "the most changed O within 4 Å", "neighbours_(and_how_many_O_each_metal_has)": "In at 2.08 Å (5 O), In at 2.12 Å (5 O), In at 2.12 Å (5 O)", "from_the_defect_Å": 2.68, "in_the_perfect_film": "In at 2.06 Å (5 O), In at 2.09 Å (6 O), In at 2.11 Å (5 O)", "moved_from_there_Å": 0.18, "initial-state_shift_in_r²SCAN_eV": 0.18, "of_which_the_change_from_the_perfect_film_eV": 0.47, "absorption_in_the_perfect_film": {"cross-section_in_Mb_at_every_0.5_eV_from_528_eV": {"r²SCAN, whole hole": "0.00 0.00 0.00 0.00 0.01 0.03 0.10 0.24 0.47 0.76 1.03 1.12 0.90 0.57 0.42 0.47 0.58 0.73 0.80 0.73 0.66 0.62 0.63 0.62 0.58 0.54 0.50 0.43 0.38 0.39 0.41 0.39 0.37 0.33 0.29 0.28 0.27 0.26 0.26 0.29 0.33", "r²SCAN, half a hole": "0.00 0.00 0.00 0.01 0.03 0.07 0.15 0.28 0.46 0.69 0.97 1.16 1.04 0.68 0.54 0.59 0.72 0.88 0.88 0.79 0.75 0.77 0.80 0.78 0.76 0.74 0.64 0.53 0.50 0.51 0.49 0.47 0.43 0.37 0.34 0.32 0.29 0.29 0.30 0.33 0.36", "LAK, whole hole": "0.00 0.00 0.00 0.00 0.01 0.04 0.11 0.25 0.47 0.74 1.01 1.10 0.90 0.58 0.42 0.45 0.56 0.71 0.77 0.70 0.64 0.60 0.61 0.60 0.56 0.51 0.48 0.42 0.38 0.39 0.40 0.38 0.36 0.32 0.28 0.28 0.27 0.26 0.26 0.28 0.32"}, "peaks_in_eV_(and_Mb)": {"r²SCAN, whole hole": "533.4 (1.13), 536.9 (0.80)", "r²SCAN, half a hole": "533.6 (1.17), 536.7 (0.90), 539.0 (0.80)", "LAK, whole hole": "533.4 (1.11), 536.9 (0.77)"}, "edge_eV": {"r²SCAN, whole hole": 531.52, "r²SCAN, half a hole": 531.4, "LAK, whole hole": 531.49}, "mean_energy_eV": {"r²SCAN, whole hole": 538.19, "r²SCAN, half a hole": 538.35, "LAK, whole hole": 538.16}}, "absorption_with_the_defect": {"cross-section_in_Mb_at_every_0.5_eV_from_528_eV": {"r²SCAN, whole hole": "0.00 0.00 0.00 0.00 0.03 0.09 0.20 0.44 0.75 0.90 0.91 0.94 0.81 0.61 0.49 0.47 0.58 0.64 0.64 0.65 0.60 0.56 0.55 0.60 0.58 0.52 0.48 0.45 0.41 0.40 0.38 0.37 0.39 0.38 0.33 0.29 0.27 0.25 0.25 0.26 0.28", "r²SCAN, half a hole": "0.00 0.00 0.00 0.02 0.06 0.14 0.28 0.47 0.66 0.78 0.97 1.10 0.98 0.76 0.60 0.66 0.75 0.76 0.81 0.75 0.65 0.63 0.70 0.74 0.71 0.67 0.63 0.56 0.53 0.49 0.45 0.48 0.48 0.43 0.38 0.33 0.28 0.28 0.28 0.29 0.31", "LAK, whole hole": "0.00 0.00 0.00 0.01 0.05 0.12 0.23 0.48 0.73 0.83 0.86 0.93 0.81 0.60 0.49 0.47 0.57 0.62 0.63 0.63 0.58 0.54 0.54 0.58 0.56 0.49 0.45 0.43 0.41 0.39 0.38 0.37 0.40 0.38 0.32 0.28 0.26 0.25 0.25 0.26 0.27"}, "peaks_in_eV_(and_Mb)": {"r²SCAN, whole hole": "533.4 (0.94), 537.3 (0.65), 539.6 (0.61), 544.1 (0.40)", "r²SCAN, half a hole": "533.5 (1.10), 537.0 (0.81), 539.4 (0.74)", "LAK, whole hole": "533.5 (0.93), 537.3 (0.63), 539.6 (0.58), 544.1 (0.40)"}, "edge_eV": {"r²SCAN, whole hole": 531.14, "r²SCAN, half a hole": 530.91, "LAK, whole hole": 531.05}, "mean_energy_eV": {"r²SCAN, whole hole": 537.99, "r²SCAN, half a hole": 538.1, "LAK, whole hole": 537.96}}, "change_from_the_perfect_film_eV": {"edge": {"r²SCAN, whole hole": -0.38, "r²SCAN, half a hole": -0.49, "LAK, whole hole": -0.44}, "mean energy": {"r²SCAN, whole hole": -0.19, "r²SCAN, half a hole": -0.25, "LAK, whole hole": -0.2}}, "run_times": ["r²SCAN ground state, with core levels and field gradients, in VASP, 2 runs (179 to 180 atoms): 516 to 853 s each on 16 vCPUs (AMD EPYC, Intel Xeon).", "r²SCAN single point with a core hole, and its absorption at that density, in VASP, 2 runs (179 to 180 atoms): 2,067 to 2,623 s each on 16 vCPUs (AMD EPYC).", "r²SCAN single point with half a core hole, and its absorption at that density, in VASP, 2 runs (179 to 180 atoms): 3,396 to 3,408 s each on 16 vCPUs (AMD EPYC, Intel Xeon).", "LAK single point with a core hole, and its absorption at that density, in VASP, 2 runs (179 to 180 atoms): 2,604 to 3,972 s each on 16 vCPUs (AMD EPYC, Intel Xeon).", "LAK ground state, with core levels and field gradients, in VASP, 2 runs (179 to 180 atoms): 806 to 1,162 s each on 16 vCPUs (AMD EPYC)."]}